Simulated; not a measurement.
{"formula": "YMg15", "space_group": "P-6m2", "property": "orbital make-up of the electronic states", "method": {"name": "r²SCAN, with Löwdin's projections of the states", "program": "our DFT code", "known_error": "In our tests on 61 crystals, our DFT code and VASP agreed within 0.05 eV on a centre and 1 point on a share nine times in ten, but another choice of orbitals often changes a share by 10 to 60% of itself, and typically moves a centre by 0.1 eV, or by 0.3 for an early metal's d and 0.7 for a metal's p."}, "notes": ["Our DFT code projects the states on free atoms' orbitals, made orthogonal by Löwdin's method, and our own script averages over energy, so counts and shares are approximate.", "A shell's centre is the mean energy of the middle 80% of its filled states, over all its element's atoms, and its marks are the means around their 10% and 90% points. Its count includes its share of the bonds, so a formally empty shell has one too.", "Energies are from the Fermi level, and states are counted down to −17 eV. A shell may have gaps between its marks, so its centre is a mean and needn't be a level. Weight in a distant band can pull a mark far out, and the centre too.", "Densities of states are of both spins, and are converged to about 5%, except beside narrow peaks and in dips. Those at the Fermi level are averaged over about 0.1 eV, so beside a steep edge they take in its tail.", "The d shell of Y is wide enough to take in part of the neighbours' states, so its weight in the filled states and at the Fermi level can be too high."], "caution": "Some of these results are doubtful; see the notes after them.", "values": {"filled_shells": {"Y 4d": {"electrons_per_atom": 3.2, "centre_eV": -1.13, "lower_mark_eV": -3.3, "upper_mark_eV": -0.2}}, "states_at_the_fermi_level_per_eV_per_atom": 0.44, "mean_states_per_eV_per_atom_in_ranges_from_the_fermi_level": {"−1.5 to 0 eV": 0.46, "−0.3 to 0 eV": 0.45, "0 to 0.3 eV": 0.41, "0 to 1.5 eV": 0.46}, "shares_at_the_fermi_level_percent": {"Y 4d": 27, "the rest": 73}, "states_at_the_fermi_level_per_eV_per_atom_of_its_element": {"Y 4d": 1.95}}, "structure": {"cell": {"a": 6.492, "c": 10.284}, "sites": [["Y", "1a", 0, 0, 0], ["Mg", "1b", 0, 0, 0.5], ["Mg", "2h", "1/3", "2/3", 0.2418], ["Mg", "3j", 0.506, 0.494, 0], ["Mg", "3k", 0.4981, 0.5019, 0.5], ["Mg", "6n", 0.833, 0.167, 0.2551]], "relaxed_in": "r²SCAN", "starting_structure": "a calculated one from the Materials Project"}, "ground_state": {"method": "r²SCAN", "program": "our DFT code", "energy_above_hull_meV_per_atom": 25, "magnetic_order": "none"}, "notes_on_the_results": {"notes": ["Within 1.5 eV of the Fermi level the density of states, per eV and atom and averaged over about 0.1 eV, is highest (0.52) at +0.50 eV. Within 1.5 eV of the Fermi level it is lowest (0.39) at +0.10 eV.", "The rest of the states lies in shells that aren't named, such as most elements' outer s, or in no orbital, as between the atoms. At the Fermi level it is so large that the named shells are a poor description. Most metals' empty p shells aren't projected on, so their neighbours' counts and shares take in part of that weight."]}, "run_times": {"this_property": ["Our DFT code, r²SCAN single point with density of states (16 atoms, 196 k-points, 1,008-point k-mesh for the density of states): 35 s on 16 vCPUs (AMD EPYC)."]}}